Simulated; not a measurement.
{"material": "amorphous SiO₂/largely crystalline HfO₂ with an oxide layer of 50% Ho and 50% W", "family": "dipole layers between amorphous silica and largely crystalline hafnia", "design": {"dopant": "W", "codopant": "Ho", "share": 50}, "added_cations_1e14_per_cm2": {"Ho": 3.63, "W": 3.63}, "method": "Learned potentials made this structure. NEP89 quenched the two films, and PET-MAD relaxed them, and then, with every mass set to 25 u, melted the middle of the stack at 5000 K, held it at 3200 K for 4.5 ps, cooled it to 1400 K in 9 ps and then to 100 K, and relaxed it. r²SCAN in our DFT code at 500 eV (PAW, Γ point, dipole correction) then relaxed it for up to 12 steps, towards 0.12 eV/Å. Atoms tagged 0 stayed where the potentials put them, and those tagged 2 moved as one body. The undoped stacks' and crystalline oxides' values were calculated beforehand in our DFT code, with the same PAW files. A threshold shift is the vacuum step of a blank, which is the same stack with a layer of HfO₂, less this stack's. The learned potential is poor for open 4f shells, so it melted Y in place of Ho, and only the DFT relaxation tells the two apart. There Ho is trivalent, with its 4f electrons held in the core, so their levels are left out of the gap.", "check_against_measurements": "This method missed its check: for six elements, differences between mean shifts were 0.32 V off, where 0.25 was allowed and predicting no change gives 0.44. That supports a large change's direction, and not its size. The other quantities are unchecked. No measured shift was compared for Ho. No measured shift was compared for W.", "limits": "There is no silicon channel, gate metal or fixed charge, and the layer was put at the interface by hand. The potentials have no explicit long-range electrostatics. PET-MAD's energies favour large dipoles more than r²SCAN's do, so it probably exaggerates differences between layers. The slab's free faces can set its gap. The melt's height is fixed by an assumed volume for each oxide, which the added thickness mostly repeats.", "note": "This is one small glass. Its step scatters from glass to glass by 0.6 to 1.2 V, depending on the layer, so only the mean of many is a prediction. A state's shares are as our DFT code divides it among the atoms, and another division would give other shares.", "caution": "Some of these results are doubtful; see the notes after them.", "zero_of_the_shifts": "The blank only adds HfO₂ to HfO₂, which should shift nothing, yet its vacuum step lies 0.26 ± 0.05 V from that of the stack with no layer, for an unknown cause. So the zero of these shifts is unsure by about that much, and those from the blank were mostly more negative than the measured ones. This layer's mean shift is negative from the blank and positive from the stack with no layer, so the calculation doesn't show which way it moves a threshold.", "threshold_shift_of_all_cells_V": {"mean": -0.226, "standard_error": 0.082, "cells": 126, "mean_from_the_stack_with_no_layer": 0.037}, "r2SCAN": {"vacuum_step_hafnia_less_silica_eV": -1.885, "slab_gap_eV": 3.52, "highest_filled_state_shares": {"Si": 0.03, "O": 0.95, "Hf": 0.01, "Ho": 0.0, "W": 0.01}, "lowest_empty_state_shares": {"Si": 0.0, "O": 0.38, "Hf": 0.02, "Ho": 0.01, "W": 0.59}, "threshold_shift_V": 0.044, "largest_force_left_eV_per_angstrom": 0.914, "dopants": {"Ho": {"effective_coordination_number": 6.0, "oxygen_bond_angstrom": 2.284, "share_of_its_oxygens_on_Si": 0.21, "share_of_its_oxygens_on_Hf": 0.67}, "W": {"effective_coordination_number": 4.39, "oxygen_bond_angstrom": 1.829, "share_of_its_oxygens_on_Si": 0.11, "share_of_its_oxygens_on_Hf": 0.44}}, "Si_O_Si_bridges": 44, "oxygens_on_one_Si": 8, "O_O_bonds": 0}, "structure_from_the_learned_potentials": {"cell_angstrom": [10.5, 10.5, 30.0], "elements": "Si O O O O Si Si O O O Si O Si O O Si Si O Si Si O O O O O O O Si O O Si O O O O O O O Si O Si Si O O Si O Si O O O O Si O O O O Si O O O Si O O Si O O Si O O Si Si Si O O O O Hf O O Hf Hf O O O O O Hf O O O O O Hf O O O Hf O O O O O O Hf O O Hf Hf Hf O O O O O Hf O O Hf Hf Hf O O Hf O O Hf O O O O Hf Hf O O Hf O Hf O Hf Hf O Hf Hf O O O O Ho O O O O Ho W O O O W O O Ho W O Ho O W O O O O", "tags": "11111010010010001101010101001101001111001001101010010010000111100101101111211121121112111212112221221111212212122111111222222121212211222212222211111111111111111111111111", "positions_angstrom": [[7.24, 2.176, 14.731], [5.167, 5.285, 13.358], [2.256, 8.548, 11.346], [0.67, 1.976, 15.16], [7.887, 4.473, 12.505], [1.683, 9.349, 5.882], [9.155, 6.913, 9.533], [3.358, 4.165, 8.478], [4.925, 0.256, 5.64], [8.703, 8.354, 10.05], [9.61, 0.079, 6.067], [5.833, 0.377, 8.107], [3.069, 2.004, 11.486], [0.012, 7.313, 8.759], [5.95, 8.423, 5.31], [5.747, 9.278, 8.377], [8.16, 1.971, 10.013], [2.285, 3.344, 11.9], [7.364, 8.308, 6.155], [5.836, 1.343, 12.114], [2.105, 6.207, 7.726], [0.13, 4.567, 12.335], [8.967, 1.576, 5.889], [7.406, 9.419, 11.868], [4.511, 8.769, 7.431], [5.709, 8.837, 9.887], [7.072, 8.589, 7.738], [4.584, 9.181, 5.837], [8.814, 0.518, 10.274], [2.139, 0.677, 11.923], [1.116, 0.447, 8.187], [4.473, 2.209, 12.267], [8.209, 4.13, 6.579], [3.106, 8.949, 5.159], [7.612, 9.015, 17.452], [2.491, 6.066, 12.222], [6.736, 1.899, 10.845], [5.138, 10.392, 11.88], [8.014, 2.541, 6.811], [8.266, 6.064, 8.479], [8.912, 9.124, 16.535], [0.682, 6.831, 7.354], [0.907, 7.991, 6.276], [10.336, 9.677, 11.788], [5.828, 8.988, 11.496], [1.533, 2.036, 8.172], [8.819, 9.601, 11.054], [8.243, 2.182, 8.383], [1.482, 5.014, 10.06], [2.145, 10.183, 7.194], [6.48, 2.259, 6.403], [1.374, 9.902, 11.185], [10.131, 0.107, 7.624], [10.202, 5.732, 6.698], [6.625, 1.285, 13.524], [7.892, 6.78, 5.985], [8.597, 5.654, 6.929], [3.987, 2.076, 7.212], [8.492, 9.428, 5.747], [9.251, 5.925, 10.779], [1.611, 4.784, 11.674], [3.552, 6.572, 9.912], [9.068, 3.189, 10.609], [5.31, 1.259, 6.844], [0.48, 10.253, 5.188], [3.402, 1.946, 9.887], [3.064, 2.584, 8.41], [1.241, 10.301, 9.642], [4.721, 7.834, 11.96], [2.675, 5.5, 9.045], [3.289, 7.265, 11.39], [9.18, 4.512, 11.551], [3.921, 7.898, 20.666], [7.186, 7.101, 12.918], [1.948, 9.292, 23.027], [4.068, 5.234, 21.078], [9.001, 1.506, 20.704], [3.424, 2.972, 17.607], [8.947, 9.292, 23.026], [5.317, 1.148, 20.716], [5.578, 6.755, 20.744], [3.698, 8.966, 24.84], [3.631, 5.903, 18.664], [3.567, 0.117, 21.198], [0.131, 0.215, 21.123], [1.944, 1.319, 22.826], [10.471, 4.188, 19.129], [1.134, 5.934, 18.282], [5.859, 4.448, 17.682], [5.447, 4.04, 23.026], [7.142, 5.391, 21.185], [8.948, 4.044, 23.029], [7.297, 9.223, 19.486], [8.803, 2.423, 14.442], [3.697, 1.273, 24.78], [0.196, 6.525, 24.79], [3.699, 10.405, 23.309], [9.251, 8.276, 19.729], [7.198, 6.524, 24.785], [1.949, 4.044, 23.024], [6.449, 7.253, 18.979], [7.199, 0.404, 21.149], [0.678, 3.238, 17.291], [4.113, 3.952, 19.298], [0.2, 3.714, 24.839], [7.126, 8.079, 21.188], [5.447, 7.82, 24.416], [0.196, 10.407, 23.31], [9.914, 3.667, 15.476], [7.196, 3.714, 24.841], [5.844, 2.529, 19.373], [0.197, 8.968, 24.839], [8.945, 1.32, 22.829], [3.819, 2.562, 20.803], [3.364, 9.388, 19.507], [8.66, 2.916, 19.267], [8.802, 0.231, 19.194], [7.186, 2.925, 17.833], [8.752, 6.574, 20.714], [8.947, 7.82, 24.416], [8.949, 6.571, 22.832], [3.699, 6.524, 24.788], [5.447, 2.568, 24.415], [5.445, 1.319, 22.829], [0.197, 1.274, 24.782], [1.932, 1.836, 20.737], [7.196, 8.965, 24.84], [1.562, 8.337, 19.685], [5.445, 6.567, 22.832], [0.22, 7.748, 13.708], [8.948, 2.569, 24.415], [1.946, 7.821, 24.419], [0.892, 5.148, 15.171], [0.064, 5.512, 21.036], [0.198, 5.159, 23.316], [5.448, 9.29, 23.023], [3.698, 5.158, 23.314], [7.198, 1.273, 24.786], [0.141, 9.685, 19.264], [7.198, 5.156, 23.314], [1.946, 6.571, 22.835], [1.948, 2.569, 24.411], [7.199, 10.407, 23.312], [3.697, 3.715, 24.839], [9.006, 5.502, 14.63], [2.037, 3.837, 19.706], [1.223, 7.6, 16.156], [7.495, 6.247, 17.355], [8.581, 4.09, 16.885], [0.121, 2.759, 20.718], [3.338, 8.398, 17.682], [6.995, 1.679, 16.293], [2.136, 6.323, 20.513], [6.868, 5.604, 13.685], [2.386, 0.55, 16.354], [6.521, 3.616, 14.718], [1.904, 0.481, 19.205], [2.513, 6.814, 17.365], [5.363, 10.098, 19.354], [3.321, 6.032, 16.027], [0.571, 10.298, 15.061], [2.188, 2.311, 16.368], [9.018, 9.872, 15.131], [4.753, 4.456, 15.558], [6.465, 6.111, 15.462], [10.419, 6.688, 15.032], [9.155, 7.472, 16.272], [10.337, 9.681, 17.223], [8.966, 5.591, 18.984], [3.1, 3.004, 15.028]]}, "structure_after_r2SCAN": {"cell_angstrom": [10.5, 10.5, 30.0], "elements": "Si O O O O Si Si O O O Si O Si O O Si Si O Si Si O O O O O O O Si O O Si O O O O O O O Si O Si Si O O Si O Si O O O O Si O O O O Si O O O Si O O Si O O Si O O Si Si Si O O O O Hf O O Hf Hf O O O O O Hf O O O O O Hf O O O Hf O O O O O O Hf O O Hf Hf Hf O O O O O Hf O O Hf Hf Hf O O Hf O O Hf O O O O Hf Hf O O Hf O Hf O Hf Hf O Hf Hf O O O O Ho O O O O Ho W O O O W O O Ho W O Ho O W O O O O", "tags": "11111010010010001101010101001101001111001001101010010010000111100101101111211121121112111212112221221111212212122111111222222121212211222212222211111111111111111111111111", "positions_angstrom": [[7.297, 2.414, 14.694], [5.308, 5.146, 13.028], [2.242, 8.525, 11.302], [0.864, 2.412, 14.566], [7.891, 4.46, 12.301], [1.683, 9.349, 5.882], [9.184, 6.867, 9.544], [3.358, 4.165, 8.478], [4.925, 0.256, 5.64], [8.78, 8.265, 10.188], [9.61, 0.079, 6.067], [5.833, 0.377, 8.107], [3.109, 1.97, 11.445], [0.012, 7.313, 8.759], [5.95, 8.423, 5.31], [5.747, 9.278, 8.377], [8.198, 1.87, 9.985], [2.326, 3.309, 11.823], [7.364, 8.308, 6.155], [5.888, 1.294, 12.121], [2.105, 6.207, 7.726], [0.153, 4.425, 12.338], [8.967, 1.576, 5.889], [7.515, 9.471, 11.952], [4.511, 8.769, 7.431], [5.782, 8.863, 9.913], [7.072, 8.589, 7.738], [4.584, 9.181, 5.837], [8.832, 0.404, 10.161], [2.181, 0.647, 11.972], [1.116, 0.447, 8.187], [4.514, 2.143, 12.183], [8.209, 4.13, 6.579], [3.106, 8.949, 5.159], [7.797, 9.544, 16.755], [2.507, 6.037, 12.209], [6.799, 1.818, 10.847], [5.269, 10.295, 12.009], [8.014, 2.541, 6.811], [8.266, 6.064, 8.479], [9.115, 9.612, 15.837], [0.682, 6.831, 7.354], [0.907, 7.991, 6.276], [10.404, 9.815, 11.801], [5.951, 8.875, 11.547], [1.533, 2.036, 8.172], [8.885, 9.585, 11.092], [8.243, 2.182, 8.383], [1.489, 5.006, 10.063], [2.145, 10.183, 7.194], [6.48, 2.259, 6.403], [1.414, 9.898, 11.159], [10.131, 0.107, 7.624], [10.202, 5.732, 6.698], [6.58, 1.52, 13.566], [7.892, 6.78, 5.985], [8.597, 5.654, 6.929], [3.987, 2.076, 7.212], [8.492, 9.428, 5.747], [9.397, 5.774, 10.675], [1.643, 4.747, 11.666], [3.565, 6.564, 9.902], [9.18, 3.02, 10.602], [5.31, 1.259, 6.844], [0.48, 10.253, 5.188], [3.412, 1.881, 9.852], [3.064, 2.584, 8.41], [1.286, 10.322, 9.637], [4.666, 7.85, 11.971], [2.675, 5.5, 9.045], [3.285, 7.253, 11.376], [9.255, 4.388, 11.449], [3.903, 8.572, 19.915], [6.942, 7.14, 12.15], [1.936, 10.028, 22.333], [4.065, 5.978, 20.354], [8.98, 2.22, 20.032], [3.601, 3.692, 16.911], [8.934, 10.028, 22.331], [5.285, 1.84, 20.017], [5.592, 7.508, 20.049], [3.686, 9.702, 24.145], [3.512, 6.602, 17.846], [3.543, 0.796, 20.491], [0.172, 0.952, 20.468], [1.931, 2.055, 22.131], [10.367, 4.87, 18.309], [1.014, 6.682, 17.401], [5.908, 5.303, 17.255], [5.435, 4.776, 22.331], [7.134, 6.15, 20.499], [8.936, 4.78, 22.334], [7.3, 9.962, 18.753], [8.808, 2.702, 14.228], [3.684, 2.009, 24.085], [0.184, 7.261, 24.096], [3.686, 11.141, 22.615], [9.243, 9.021, 19.111], [7.185, 7.26, 24.091], [1.936, 4.78, 22.33], [6.347, 8.084, 18.256], [7.177, 1.113, 20.443], [0.853, 3.694, 16.682], [4.104, 4.674, 18.669], [0.188, 4.45, 24.144], [7.107, 8.839, 20.467], [5.434, 8.556, 23.721], [0.184, 11.143, 22.616], [10.045, 4.028, 14.933], [7.184, 4.45, 24.146], [5.771, 3.219, 18.698], [0.184, 9.704, 24.144], [8.932, 2.056, 22.134], [3.773, 3.259, 20.133], [3.353, 10.068, 18.786], [8.429, 3.741, 18.883], [8.852, 0.968, 18.502], [7.188, 3.68, 17.265], [8.775, 7.298, 20.037], [8.934, 8.556, 23.722], [8.936, 7.307, 22.137], [3.686, 7.26, 24.093], [5.434, 3.304, 23.721], [5.432, 2.055, 22.135], [0.184, 2.01, 24.088], [1.904, 2.526, 20.026], [7.183, 9.701, 24.146], [1.542, 9.05, 19.12], [5.432, 7.303, 22.138], [-0.0, 7.478, 12.703], [8.935, 3.305, 23.72], [1.934, 8.557, 23.725], [0.933, 5.6, 14.666], [0.049, 6.235, 20.339], [0.185, 5.895, 22.622], [5.436, 10.026, 22.329], [3.686, 5.894, 22.62], [7.186, 2.009, 24.092], [0.156, 10.385, 18.633], [7.185, 5.892, 22.619], [1.934, 7.307, 22.14], [1.935, 3.305, 23.717], [7.186, 11.143, 22.618], [3.685, 4.451, 24.145], [8.924, 5.793, 14.214], [2.031, 4.651, 18.98], [1.241, 8.26, 15.059], [7.468, 7.063, 16.752], [8.994, 4.529, 16.574], [0.122, 3.432, 19.854], [3.127, 9.077, 16.938], [7.227, 1.925, 16.256], [2.102, 7.002, 19.782], [6.934, 5.796, 13.24], [2.671, 1.082, 15.749], [6.63, 3.901, 14.965], [1.916, 1.181, 18.487], [2.469, 7.445, 16.527], [5.341, 10.806, 18.639], [3.394, 6.738, 15.201], [0.909, 10.724, 14.476], [2.351, 2.827, 15.767], [9.336, 10.303, 14.42], [4.748, 5.011, 15.243], [6.471, 6.584, 14.855], [10.413, 7.046, 14.326], [9.211, 7.961, 15.563], [10.488, 10.163, 16.605], [8.911, 6.368, 18.288], [3.196, 3.594, 14.428]]}, "notes_on_the_results": {"known_limit": "Where our DFT code holds a lanthanide's 4f shell in the core, it uses pslibrary's PAW files with an added f projector. That projector was set by agreement with VASP, so a repeat in VASP isn't wholly independent. "}, "run_times": ["melt and quench of 2 cells with the learned potential PET-MAD, 64 runs (170 atoms): 2,266 to 6,085 s each on 4 vCPUs (AMD EPYC, Intel Xeon).", "r²SCAN relaxation in our DFT code, 127 runs (170 atoms): 151 to 2,371 s each on 16 vCPUs (AMD EPYC, Intel Xeon).", "HSE06 single point in our DFT code, 4 runs (170 atoms): 523 to 592 s each on 16 vCPUs (AMD EPYC)."]}